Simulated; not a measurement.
{"formula": "LiZn13", "space_group": "Fm-3c", "property": "orbital make-up of the electronic states", "method": {"name": "r²SCAN, with Löwdin's projections of the states", "program": "our DFT code", "known_error": "In our tests on 61 crystals, our DFT code and VASP agreed within 0.05 eV on a centre and 1 point on a share nine times in ten, but another choice of orbitals often changes a share by 10 to 60% of itself, and typically moves a centre by 0.1 eV, or by 0.3 for an early metal's d and 0.7 for a metal's p."}, "notes": ["Our DFT code projects the states on free atoms' orbitals, made orthogonal by Löwdin's method, and our own script averages over energy, so counts and shares are approximate.", "A shell's centre is the mean energy of the middle 80% of its filled states, over all its element's atoms, and its marks are the means around their 10% and 90% points. Its count includes its share of the bonds, so a formally empty shell has one too.", "In our tests against measurement (in arXiv:1505.05245 and arXiv:2007.11150), r²SCAN put the d states of Zn and Cd 1.6 to 3.2 eV too high.", "Energies are from the Fermi level, and states are counted down to −17 eV. A shell may have gaps between its marks, so its centre is a mean and needn't be a level. Weight in a distant band can pull a mark far out, and the centre too.", "Densities of states are of both spins, and are converged to about 5%, except beside narrow peaks and in dips. Those at the Fermi level are averaged over about 0.1 eV, so beside a steep edge they take in its tail."], "caution": "Some of these results are doubtful; see the notes after them.", "structure": {"cell": {"a": 12.029}, "sites": [["Li", "8a", 0.25, 0.25, 0.25], ["Zn", "8b", 0, 0, 0], ["Zn", "96i", 0, 0.1193, 0.1807]], "relaxed_in": "r²SCAN", "starting_structure": "a calculated one from the Materials Project"}, "values": {"filled_shells": {"Zn 3d": {"electrons_per_atom": 10.0, "centre_eV": -7.78, "lower_mark_eV": -8.6, "upper_mark_eV": -7.2}}, "states_at_the_fermi_level_per_eV_per_atom": 0.1, "mean_states_per_eV_per_atom_in_ranges_from_the_fermi_level": {"−1.5 to 0 eV": 0.28, "−0.3 to 0 eV": 0.16, "0 to 0.3 eV": 0.093, "0 to 1.5 eV": 0.19}, "shares_at_the_fermi_level_percent": {"Zn 3d": 2, "the rest": 98}, "states_at_the_fermi_level_per_eV_per_atom_of_its_element": {"Zn 3d": 0.002}}, "ground_state": {"method": "r²SCAN", "program": "our DFT code", "energy_above_hull_meV_per_atom": 0, "magnetic_order": "none"}, "notes_on_the_results": {"notes": ["Within 1.5 eV of the Fermi level the density of states, per eV and atom and averaged over about 0.1 eV, is highest (0.36) at −1.05 eV. Within 1.5 eV of the Fermi level it is lowest (0.087) at +0.30 eV.", "The rest of the states lies in shells that aren't named, such as most elements' outer s, or in no orbital, as between the atoms. At the Fermi level it is so large that the named shells are a poor description. Most metals' empty p shells aren't projected on, so their neighbours' counts and shares take in part of that weight."]}, "run_times": {"this_property": ["Our DFT code, r²SCAN single point with density of states (28 atoms, 5×5×5 k-mesh, 10×10×10 k-mesh for the density of states): 35 s on 16 vCPUs (AMD EPYC)."]}}